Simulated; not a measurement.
{"formula": "ZnS", "space_group": "P6_3mc", "property": "piezoelectric response", "method": {"name": "r²SCAN, from the Berry phases and stresses of strained cells, the Born charges and the vibrations at Γ, at 0 K", "program": "dft", "known_error": "In our tests of r²SCAN on three crystals like wurtzite, d₃₃ was 2 to 20% from the measured one, and a soft crystal's coefficients, or those whose electrons' and atoms' parts largely cancel, can be much further off."}, "notes": ["The coefficients are the independent ones of one domain, in Voigt's notation, with x along a and y in the plane of a and b. e is for a held strain, and d for a free crystal. Both change sign in the inverted crystal.", "The remaining notes are on the crystal's structure and ground state.", "The gap in r²SCAN is typically 20 to 30% too narrow, by our tests."], "caution": "Some of these results are doubtful; see the notes after them.", "structure": {"cell": {"a": 3.811, "c": 62.244}, "sites": [["Zn", "2a", 0, 0, 0], ["Zn", "2a", 0, 0, 0.15], ["Zn", "2a", 0, 0, 0.2999], ["Zn", "2b", "1/3", "2/3", 0.05], ["Zn", "2b", "1/3", "2/3", 0.1999], ["Zn", "2b", "1/3", "2/3", 0.3499], ["Zn", "2b", "1/3", "2/3", 0.45], ["Zn", "2b", "1/3", "2/3", 0.6], ["Zn", "2b", "1/3", "2/3", 0.7499], ["Zn", "2b", "1/3", "2/3", 0.9], ["S", "2a", 0, 0, 0.0375], ["S", "2a", 0, 0, 0.1874], ["S", "2a", 0, 0, 0.3374], ["S", "2b", "1/3", "2/3", 0.0875], ["S", "2b", "1/3", "2/3", 0.2374], ["S", "2b", "1/3", "2/3", 0.3874], ["S", "2b", "1/3", "2/3", 0.4875], ["S", "2b", "1/3", "2/3", 0.6375], ["S", "2b", "1/3", "2/3", 0.7874], ["S", "2b", "1/3", "2/3", 0.9375]], "relaxed_in": "r²SCAN", "starting_structure": "a calculated one from the Materials Project"}, "values": {"largest_longitudinal_e_C_per_m2": 0.16, "largest_longitudinal_d_pC_per_N": 1.6, "largest_shear_d_pC_per_N": 2.5, "size_of_hydrostatic_d_pC_per_N": 0.0, "largest_longitudinal_g_mV_m_per_N": 20.5, "largest_thickness_coupling_k2_percent": 0.2, "largest_shear_thickness_coupling_k2_percent": 0.3, "largest_clamped_film_e31f_C_per_m2": 0.14, "largest_harvesting_figure_GPa": 0.25, "e_C_per_m2": {"e15": -0.08, "e31": -0.08, "e33": 0.16}, "d_pC_per_N": {"d15": -2.5, "d31": -0.8, "d33": 1.6}, "elastic_constants_GPa": {"C11": 130, "C12": 60.5, "C13": 45.4, "C33": 146, "C44": 30.9}}, "ground_state": {"method": "r²SCAN", "program": "dft", "energy_above_hull_meV_per_atom": 0, "magnetic_order": "none"}, "notes_on_the_results": {"notes": ["The longitudinal e is largest in size along c, at +0.16 C/m². Of that, −0.76 comes from the electrons with the atoms held, and +0.92 from the atoms' shifts, which follow the vibration at 273 cm⁻¹ (67% S and 33% Zn, by kinetic energy).", "A plate's most nearly longitudinal thickness vibration has a coupling k² of up to 0.2%, with the plate's normal along c. Along it, the static permittivity with the cell held is 8.5, and the stiffness against stretching is 146 GPa. A shear thickness vibration's k² is up to 0.3%, with the normal along any direction 32° from c. Its motion is along (x, y, z) = (0.90, 0.00, −0.43) if the normal lies between x and z, with an e of 0.10 C/m² in size and a stiffness at zero field of 42.1 GPa. The static permittivity along that normal is 8.5.", "In a film that its substrate holds in the plane, the transverse coefficient e₃₁,f, which is the charge on its faces for a stretch in the plane, is up to 0.14 C/m² in size, with the film's normal along any direction 63° from c. With that normal, e₃₁,f is +0.14 C/m² for a stretch along (x, y, z) = (−0.45, 0.00, 0.89) if the normal lies between x and z, against 0.00 for one across that. Of the +0.14, −0.67 comes from the electrons with the atoms held, and +0.81 from the atoms' shifts, to which the vibration at 273 cm⁻¹ (67% S and 33% Zn, by kinetic energy) gives +0.55. The harvesting figure e₃₁,f²/ε is up to 0.25 GPa, with the normal along any direction 63° from c, where the film's relative permittivity is 8.5.", "In size, the largest longitudinal d is 1.6 pC/N, along c. The largest voltage coefficient g of a plate with electrodes on its faces, which is d over the free crystal's permittivity, both along its normal, is 20.5 mV m/N, along c. The largest shear coefficient of any cut is 2.5 pC/N in size, with the field along any direction normal to c, and the shear in a plane that contains the field. The hydrostatic coefficient, which is the polarisation that an equal pressure on all sides gives, is 0.0 pC/N in size. For a field along the polar axis, in whichever sense gives the larger result, the least of the three principal strain coefficients is −0.8 pC/N. That is no further from zero than its error of 0.8 pC/N, so its sign isn't settled.", "The electrons' and the atoms' parts largely cancel, so e and the figures that follow from it are rough.", "The lowest vibration at Γ, at 14 cm⁻¹, is too near zero to tell whether the crystal would distort."]}, "run_times": {"this_property": ["r²SCAN DFPT Γ-point phonons, permittivity and Born charges with their ground state (40 atoms, 49 k-points, further k-points of its own for the field's response): 12 min on 16 vCPUs (AMD EPYC).", "r²SCAN single point with Berry-phase polarisation, 5 runs (40 atoms, 49 k-points): 1.7 to 3.2 min each on 16 vCPUs (AMD EPYC), summing to 11 min.", "Together these used 6.2 vCPU-hours."]}}